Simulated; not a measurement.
{"what": "the O 1s, Ta 4f and N 1s XPS lines at a defect", "defect": "interstitial O", "place": "3.3 Å inside the electrode from interface 1", "stack": "amorphous SiO₂ between TaN(001) electrodes with 4.0 more O per nm²", "series": ["XPS lines: Interstitial O inside the electrode, for amorphous SiO₂ between electrodes, by the electrode"], "model": "The clean cell has 281 atoms and an area of 126 Å², with sides of 11.2 and 11.2 Å. It repeats the electrode and the oxide with no vacuum, so it's a shorted capacitor with two interfaces, whose outer planes of metal are 19.9 Å apart. The electrode is 5 atomic planes of stoichiometric rock-salt TaN(001). It has r²SCAN's lattice. The oxide has 5 O atoms beyond its formula for each interface. The learned potential PET-MAD melted the oxide and cooled it over 19 ps to its bulk's density, with springs that kept the electrode whole, the silica fully bonded and the layers from mixing. r²SCAN took the lowest of 3 such stacks, tried 28 local disturbances on it (none of the last round lowered it by over 0.06 eV), and relaxed its atoms and period. It is one model, and a real interface has many structures. A barrier comes from a straight line through the oxide's inner potentials, extended towards the metal, though in a glass they can bend. ", "method": "XPS binding energies by ΔSCF in VASP 6.6.1, with plane waves to 420 eV and PAW potentials, in the meta-GGA r²SCAN, the meta-GGA LAK and the GGA PBEsol, each self-consistent. A binding energy is the total energy with one core electron taken from one atom, less the ground state's, with the atoms held. The valence electrons relax about the hole. The hole is spherical and has no spin, and the other core electrons are frozen, so there are no multiplets, spin–orbit splittings, satellites or widths. The structures were relaxed beforehand in our DFT code's r²SCAN. The runs have the one k-point (¼, ¼, 0), 0.2 eV of Gaussian smearing and no spin. The electron goes to the Fermi level, so the cell stays neutral. The hole's periodic images are removed by this study's own model of a Gaussian charge between grounded plates, with the oxide's calculated optical permittivity. The metal's electrons screen the hole, partly on its own atom, whose gain is counted in the bands within about 1 eV of the Fermi level. Holes are made only in the metal and within about 5.5 Å of it, since in so small a cell a further one and its images can pull the oxide's conduction band down to the Fermi level. The defect has the lowest form that a search found near its site, from starts that were built by rule or proposed by learned potentials. It's named as it was built, and its bonds show what it became. Only a few of the added and near atoms have a hole. Most near ones were picked for a bond to an added atom or for the largest change of their potential in our DFT code, so they aren't typical. The Fermi level sets its charge. Its own images are removed by that model too, with the static permittivity and a charge that is fitted to the far atoms' levels. The PAW files are N, O, Si_GW and Ta_sv_GW. Where mixing didn't settle, a run went on by direct minimisation, and any error from FEXCP is that first try's.", "known_errors": "Against measurements, this study's HSE06 values (r²SCAN's at metals) were off on average by 0.32 eV (28.4%) in 55 shifts of atoms at interfaces or defects (with the right sign in 50 of the 51 of 0.3 eV or more), 0.33 eV (12.1%) in 16 shifts between layers (with the right sign in 16 of the 16 of 0.3 eV or more) and 0.42 eV (42% of a typical shift of 1 eV) in 38 lines counted from another element's or from a metal's Fermi level. Our marks are 25% with nine right signs in ten for each of the first two groups, and 0.5 eV for the third. By those, the first misses. Without GeO₂'s values, whose miss led us to change Ge's PAW file, the first group was 0.29 eV (26.6%) off, and the first misses. 49 more measured values have no calculated one. A measured peak's assignment to a bonding is itself often inferred, and some were measured on another shell, as Ga's and Ge's 3d. Of the shifts in the first two groups, O's 12 were 0.50 eV (32.1%) off. As a test of the frozen core, HSE06's shifts between gas molecules were set against all-electron ΔSCF in PySCF: O 1s was, on average over 15 shifts, 0.02 eV (1%) off; Ta 4f was, in one shift, 0.02 eV (1%) too small; N 1s was, on average over 5 shifts, 0.07 eV (2%) off. The oxide's binding energies include this model's interface dipole, and are probably too high: against 18 measurements, such stacks' barriers for electrons in our DFT code's HSE06 were 0.8 eV off on average (25%) with oxidised interfaces and 1.3 eV (42%) with stoichiometric ones, mostly too low. In r²SCAN, in two stacks on Ru, a 4 × 4 mesh of k-points lowered the metal's line by 0.12 to 0.13 eV, which can be most of a metal atom's shift, and six of the oxide's by up to 0.06 eV (6% of a shift of 1 eV). In four stacks, twice the area moved eight of the oxide's lines by −0.07 to +0.12 eV. It raised most those whose hole draws part of an electron into the oxide, as happens where the barrier is low. ", "notes": ["With the defect, 7 bonds beyond the defect's own atoms have formed or broken, so the changes include a rearrangement of the stack."], "conventions": "A shift is positive where the binding energy is higher, and counts from a layer's mean line in the clean stack: O 1s from that of the amorphous SiO₂ and Ta 4f and N 1s from that of the electrode. A mean line is that of the layer's regular inner atoms, with their mean initial state and the mean screening of up to three of them. In the oxide they are those 3 to 5.5 Å from the metal, which screens them more than it would a thick film, and so unevenly that this zero is uncertain by a few tenths of an eV. A shift's initial-state part is that of the core's Kohn–Sham level in the ground state, and its final-state part is the rest, which comes from how the hole is screened. Each binding energy is calculated as a difference from the same line in a gas, and put on an absolute scale by the measured O 1s at 539.9 eV in H₂O (as given in Huang, J. Chem. Theory Comput., 20, 7990, 2024) and N 1s at 405.56 eV in NH₃ (as given in Huang, J. Chem. Theory Comput., 20, 7990, 2024). A shift uses no measured value. Bader charges are our DFT code's, in r²SCAN, without the hole. Atoms keep their numbers in the clean stack. A depth counts from the plane that divides two layers, which an interface's own atoms can lie on either side of. Added atoms follow the last. A change is an atom's binding energy with the defect, less its own in the clean stack. Places in Å count from the defect's centre, with z across the layers.", "mean_lines_of_the_clean_stack": [{"line": "Ta 4f", "layer": "electrode", "inner_atoms": 13, "of_which_a_hole_counts_in_the_mean": 1, "shift_eV": "the zero", "Ta 4f binding energy from the Fermi level, less that of gaseous TaF₅ from the vacuum, eV": {"r²SCAN": -11.82, "LAK": -11.73, "PBEsol": -11.35}, "standard_deviation_of_their_initial_state_shifts_in_PBEsol_eV": 0.19}, {"line": "N 1s", "layer": "electrode", "inner_atoms": 13, "of_which_a_hole_counts_in_the_mean": 1, "shift_eV": "the zero", "N 1s binding energy from the Fermi level, eV": {"r²SCAN": 398.04, "LAK": 397.99, "PBEsol": 398.32}, "standard_deviation_of_their_initial_state_shifts_in_PBEsol_eV": 0.08}, {"line": "O 1s", "layer": "amorphous SiO₂", "inner_atoms": 32, "of_which_a_hole_counts_in_the_mean": 3, "shift_eV": "the zero", "standard_deviation_of_their_initial_state_shifts_in_PBEsol_eV": 0.16, "part of the line that is screening by the other layers, in the continuum model, eV": -0.48}], "the_same_atoms_in_the_clean_stack": [{"atom": "Ta96", "place": "2.4 Å into the electrode from the electrode's outer plane at interface 1", "bonds_angstrom": {"N84": 2.165, "N114": 2.182, "N92": 2.192, "N85": 2.226, "N91": 2.271, "N62": 2.275, "Ta88": 2.77}, "bader_charge": 1.72, "Ta 4f shift, eV": {"r²SCAN": -0.39, "LAK": -0.41, "PBEsol": -0.34}, "parts_of_PBEsol's_shift_eV": {"initial_state": -0.35, "final_state": 0.01}, "Ta 4f binding energy from the Fermi level, less that of gaseous TaF₅ from the vacuum, eV": {"r²SCAN": -12.2, "LAK": -12.14, "PBEsol": -11.69}}, {"atom": "N90", "place": "2.3 Å into the electrode from the electrode's outer plane at interface 1", "bonds_angstrom": {"Ta100": 2.094, "Ta95": 2.104, "Ta72": 2.173, "Ta124": 2.225, "Ta101": 2.265, "Ta94": 2.269}, "bader_charge": -1.85, "N 1s shift, eV": {"r²SCAN": 0.62, "LAK": 0.64, "PBEsol": 0.58}, "parts_of_PBEsol's_shift_eV": {"initial_state": 0.51, "final_state": 0.07}, "N 1s binding energy from the Fermi level, eV": {"r²SCAN": 398.65, "LAK": 398.63, "PBEsol": 398.9}}], "with_the_defect": [{"place": "3.3 Å into the electrode from the electrode's outer plane at interface 1", "new_bonds_angstrom": {"Ta66–O282": 2.05, "Ta73–O282": 2.05, "Ta95–O282": 2.1, "Ta96–O282": 2.03, "Ta118–O218": 2.24, "Ta124–O134": 2.75}, "broken_bonds_angstrom": {"N61–Ta95": 3.12, "N62–Ta96": 2.96, "Ta66–N84": 3.06, "Ta73–N91": 3.41, "N90–Ta124": 2.96}, "atoms_with_a_hole": [{"atom": "O282", "which": "added", "place": "3.3 Å into the electrode from the electrode's outer plane at interface 1", "bonds_angstrom": {"Ta96": 2.035, "Ta66": 2.047, "Ta73": 2.049, "Ta95": 2.098}, "bader_charge": -1.29, "parts_of_PBEsol's_shift_eV": {"initial_state": 0.96, "final_state": -2.01}, "O 1s binding energy from the Fermi level, eV": {"r²SCAN": 531.19, "LAK": 531.1, "PBEsol": 531.47}}, {"atom": "Ta96", "which": "bonded to the added O", "place": "2.1 Å into the electrode from the electrode's outer plane at interface 1", "bonds_angstrom": {"O282": 2.035, "N114": 2.071, "N84": 2.15, "N91": 2.207, "N92": 2.296, "N85": 2.315}, "bader_charge": 2.0, "Ta 4f shift, eV": {"r²SCAN": 0.06, "LAK": 0.09, "PBEsol": 0.01}, "parts_of_PBEsol's_shift_eV": {"initial_state": -0.11, "final_state": 0.12}, "Ta 4f binding energy from the Fermi level, less that of gaseous TaF₅ from the vacuum, eV": {"r²SCAN": -11.75, "LAK": -11.64, "PBEsol": -11.34}, "change_eV": {"r²SCAN": 0.45, "LAK": 0.5, "PBEsol": 0.35}, "parts_of_PBEsol's_change_eV": {"initial_state": 0.24, "final_state": 0.11}}, {"atom": "N90", "which": "3.2 Å from the defect's centre", "place": "2.7 Å into the electrode from the electrode's outer plane at interface 1", "bonds_angstrom": {"Ta72": 2.032, "Ta94": 2.157, "Ta100": 2.157, "Ta101": 2.164, "Ta95": 2.169}, "bader_charge": -1.69, "N 1s shift, eV": {"r²SCAN": -0.76, "LAK": -0.79, "PBEsol": -0.69}, "parts_of_PBEsol's_shift_eV": {"initial_state": -0.83, "final_state": 0.14}, "N 1s binding energy from the Fermi level, eV": {"r²SCAN": 397.28, "LAK": 397.2, "PBEsol": 397.63}, "change_eV": {"r²SCAN": -1.37, "LAK": -1.43, "PBEsol": -1.28}, "parts_of_PBEsol's_change_eV": {"initial_state": -1.34, "final_state": 0.06}}], "near_atoms_angstrom": {"O282": [0.0, 0.0, 0.0], "Ta96": [0.99, 1.2], "Ta66": [0.8, 1.39, -1.27], "Ta73": [-0.75, -1.07, -1.58], "Ta95": [1.19, -0.83, 1.51], "N61": [-0.73, -1.58], "N91": [-1.03, -1.11, 1.81], "N84": [0.72, 1.39, 1.78], "N62": [-1.33, 1.02, -1.76], "N90": [1.6, -2.72, 0.54], "N69": [-0.49, -3.13, -1.1], "Ta74": [-3.23, 0.57, -0.9], "Ta101": [-0.38, -3.13, 1.32], "Ta87": [2.7, 1.91, 0.93], "N83": [3.32, -0.21, 0.99], "Ta67": [-1.68, 2.95, -1.03], "Ta102": [-3.07, -1.44]}, "PBEsol's initial-state changes of the near atoms' lines, with no hole, eV": {"Ta96 4f": 0.24, "Ta66 4f": 0.22, "Ta73 4f": -0.3, "Ta95 4f": -0.23, "N61 1s": -1.1, "N91 1s": -0.59, "N84 1s": -1.15, "N62 1s": -0.85, "N90 1s": -1.34, "N69 1s": -0.06, "Ta74 4f": -0.12, "Ta101 4f": -0.1, "Ta87 4f": -0.31, "N83 1s": 0.23, "Ta67 4f": 0.05, "Ta102 4f": 0.04}}], "agreement_of_the_functionals_on_the_changes": {"margin": 0.1, "all methods": {"on_each_atom's_sign": {"agree": 2, "disagree": 0}, "on_each_pair's_order": {"agree": 1, "disagree": 0}}, "LAK against r²SCAN": {"on_each_atom's_sign": {"agree": 2, "disagree": 0}, "on_each_pair's_order": {"agree": 1, "disagree": 0}, "mean_difference": -0.005, "mean_absolute_difference_as_percent_of_the_mean_size": 6.0, "mean_absolute_difference_in_changes_between_atoms_as_percent_of_their_mean_size": 6.0}, "PBEsol against r²SCAN": {"on_each_atom's_sign": {"agree": 2, "disagree": 0}, "on_each_pair's_order": {"agree": 1, "disagree": 0}, "mean_difference": -0.005, "mean_absolute_difference_as_percent_of_the_mean_size": 10.4, "mean_absolute_difference_in_changes_between_atoms_as_percent_of_their_mean_size": 10.4}}, "median minutes for one hole on 32 CPUs, with each functional starting from the last one's orbitals": {"PBEsol": 11.9, "r²SCAN": 6.9, "LAK": 7.0}, "run_times": ["single points of the ground state in VASP, in PBEsol, then r²SCAN, then LAK, 2 runs (281 to 282 atoms): 1,615 to 2,411 s each on 32 vCPUs (AMD EPYC).", "single points with a core hole in VASP, in PBEsol, then r²SCAN, then LAK, 10 runs (281 to 282 atoms): 1,215 to 3,484 s each on 32 vCPUs (AMD EPYC, Intel Xeon)."]}